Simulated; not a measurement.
{"formula": "C10H7BrClNO", "space_group": "P-1", "property": "spin–orbit splittings at the band edges", "method": {"name": "r²SCAN with spin–orbit coupling", "program": "dft", "known_error": "In our tests on 11 semiconductors with no atom heavier than tellurium, r²SCAN's split-off energies were typically 5% under the measured ones (in Carrier and Wei, arXiv:cond-mat/0403409), while its gaps are usually too narrow, and its spin splittings have had only one test against measurement (Sakano et al., arXiv:1205.3005)."}, "notes": ["The bands, and so the gap, were made self-consistent with spin–orbit coupling, with no atom moved.", "The crystal has an inversion, which with time reversal keeps every level twofold, so no band's spins are split.", "Coordinates of k are in the reciprocal axes of the conventional cell.", "The remaining notes are on the crystal's structure and ground state.", "In a crystal of molecules, the gap in r²SCAN+rVV10 was typically 35 to 45% narrower than by G₀W₀ in our tests."], "structure": {"cell": {"a": 5.487, "b": 7.25, "c": 12.217, "alpha": 89.72, "beta": 98.19, "gamma": 99.35}, "sites": [["C", "2i", 0.016, 0.2398, 0.0294], ["C", "2i", 0.0591, 0.142, 0.2194], ["C", "2i", 0.0855, 0.8555, 0.8833], ["C", "2i", 0.1335, 0.7587, 0.078], ["C", "2i", 0.1559, 0.6082, 0.355], ["C", "2i", 0.2093, 0.693, 0.2516], ["C", "2i", 0.2628, 0.332, 0.0462], ["C", "2i", 0.3052, 0.2334, 0.2338], ["C", "2i", 0.408, 0.3301, 0.1485], ["C", "2i", 0.4182, 0.7892, 0.2169], ["H", "2i", 0.0155, 0.932, 0.7123], ["H", "2i", 0.0367, 0.4724, 0.3446], ["H", "2i", 0.2759, 0.9298, 0.8977], ["H", "2i", 0.3262, 0.6008, 0.411], ["H", "2i", 0.3414, 0.4018, 0.978], ["H", "2i", 0.3997, 0.1719, 0.7352], ["H", "2i", 0.4, 0.5997, 0.8378], ["O", "2i", 0.0239, 0.6733, 0.1623], ["N", "2i", 0.3682, 0.8293, 0.1071], ["Br", "2i", 0.0365, 0.2426, 0.5597], ["Cl", "2i", 0.4939, 0.2236, 0.3598]], "relaxed_in": "r²SCAN+rVV10", "starting_structure": "a measured one from the Crystallography Open Database"}, "values": {"r²SCAN_gap_without_the_coupling_eV": 2.77, "r²SCAN_gap_with_the_coupling_eV": 2.77, "valence_top_at": "near k = (−0.5, 0.12, 0.25)", "conduction_bottom_at": "near k = (0.47, −0.4, 0.21)", "valence_spin_splitting_meV": 0, "valence_spin_splitting_coefficient_α_eV_Å": 0, "conduction_spin_splitting_meV": 0, "conduction_spin_splitting_coefficient_α_eV_Å": 0}, "ground_state": {"method": "r²SCAN+rVV10", "program": "dft", "energy_above_hull_meV_per_atom": 314, "magnetic_order": "none"}, "notes_on_the_results": {"notes": ["Without the coupling, neither edge is a threefold level that lies clear of the other bands, so no split-off energy is given.", "The remaining notes are on the crystal's structure and ground state.", "Its volume ends 8% smaller than in the measured structure from which it began. The calculation leaves out thermal and zero-point expansion."]}, "run_times": {"this_property": ["r²SCAN single point, 2 runs (42 atoms): 7 s (24 k-points) and 21 s (100 k-points) on 16 vCPUs (AMD EPYC).", "r²SCAN single point with band energies, 3 runs (42 atoms, 24 k-points): from 10 s (bands at 15 k-points) to 17 s (bands at 114 k-points) on 16 vCPUs (AMD EPYC), summing to 38 s.", "r²SCAN+SOC single point with band energies (42 atoms, 24 k-points, with a search for the band edges over many further k-points): 24 s on 16 vCPUs (AMD EPYC).", "Together these used 24 vCPU-minutes."]}}